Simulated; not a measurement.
{"formula": "Zr2Ni6Al", "space_group": "P-3m1", "property": "electric field gradients and quadrupole couplings", "method": {"name": "r²SCAN", "program": "our DFT code", "known_error": "In our tests on 74 crystals, 83 quadrupole couplings of various elements lay typically 10% from the measured ones, and within 25% four times in five, though small ones can be far off."}, "notes": ["The gradients are for atoms at rest. Vzz is the tensor's principal value of largest size. A coupling is the size of eQVzz/h, for the isotope's tabulated quadrupole moment Q (Stone, IAEA, INDC(NDS)-0833, 2021).", "The gradient at Ni is less sure than the known error says. In our repeats of gradients over 0.3 × 10²¹ V/m² that passed our other checks, our DFT code's and VASP's sizes differed by over a quarter at 17 of 48 sites of Ni and 12 of 44 of Ir, against 4% of all others."], "caution": "Some of these results are doubtful; see the notes after them.", "structure": {"cell": {"a": 5.047, "c": 5.428}, "sites": [["Zr", "2d", "1/3", "2/3", 0.1623], ["Ni", "6i", 0.1752, 0.8248, 0.6711], ["Al", "1a", 0, 0, 0]], "relaxed_in": "r²SCAN", "starting_structure": "a calculated one from the Alexandria database"}, "values": {"sites": {"Zr": {"Vzz_1e21_V_per_m2": 1.64, "asymmetry": 0.0, "isotope": "91Zr", "quadrupole_coupling_size_MHz": 6.98, "highest_NQR_line_MHz": 2.09}, "Ni": {"Vzz_1e21_V_per_m2": -2.19, "asymmetry": 0.96, "isotope": "61Ni", "quadrupole_coupling_size_MHz": 8.59, "highest_NQR_line_MHz": 4.91}, "Al": {"Vzz_1e21_V_per_m2": -1.86, "asymmetry": 0.0, "Vzz_axis": "along c", "isotope": "27Al", "quadrupole_coupling_size_MHz": 6.59, "highest_NQR_line_MHz": 1.98}}}, "ground_state": {"method": "r²SCAN", "program": "our DFT code", "energy_above_hull_meV_per_atom": 74, "magnetic_order": "none"}, "notes_on_the_results": {"notes": ["By Löwdin's projections, Al's p orbital along the axis of Vzz holds 0.93 electrons, and the two across it 0.89 each on average. These counts move charge from anions to cations, so they compare only between sites with like neighbours, and to about 0.03 electron. In our tests an imbalance of under 0.2 electron followed the gradient poorly.", "At Zr and Ni, a coarser mesh of k-points may change the gradient by up to a quarter, or by 0.04 × 10²¹ V/m² where it is small.", "Where the asymmetry is near 1, Vzz's sign and axis say little."]}, "run_times": {"this_property": ["Our DFT code, r²SCAN single point with electric field gradients, 2 runs (9 atoms): 11 s (1,764 k-points) and 30 s (3,840 k-points) on 16 vCPUs.", "Our DFT code, r²SCAN single point (9 atoms, 900 k-points): 45 s on 4 vCPUs (Intel Xeon).", "Together these used 14 vCPU-minutes."]}}